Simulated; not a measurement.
{"formula": "V7Ga3H2", "space_group": "Cmmm", "property": "Bader charges", "method": {"name": "r²SCAN, with Bader's analysis of the density", "program": "our DFT code", "known_error": "In our tests on over 100 crystals, our DFT code's and VASP's mean charges of an element differed by 0.01 e in the median, and by about 0.3 e at most, in perchlorates, where our DFT code's match a calculation with all the electrons."}, "notes": ["Sites are numbered by element in the order of the structure's list, and are given only where an element's atoms differ by 0.05 e or more.", "A Bader charge is not an oxidation state: in a salt it's usually smaller, and in an alloy it also counts how the atoms share the space.", "Our own script averages the atoms' charges, and gives any maximum of the density on a bond between two like atoms of a non-metal or metalloid to those atoms.", "Electrons between the atoms, as in an electride, count as an atom's unless the density has a maximum there."], "values": {"mean_charges_e": {"V": 0.58, "Ga": -0.89, "H": -0.7}, "charges_of_unlike_sites_e": {"Ga1": -0.99, "Ga2": -0.84}, "mean_basin_volumes_Å3": {"V": 11.5, "Ga": 16.8, "H": 4.1}}, "structure": {"cell": {"a": 3.678, "b": 19.923, "c": 3.782}, "sites": [["V", "2a", 0, 0, 0], ["V", "4i", 0, 0.2026, 0], ["V", "4i", 0, 0.3983, 0], ["V", "4j", 0, 0.0989, 0.5], ["Ga", "2c", 0.5, 0, 0.5], ["Ga", "4j", 0, 0.3031, 0.5], ["H", "4i", 0, 0.0989, 0]], "relaxed_in": "r²SCAN", "starting_structure": "a calculated one from the Open Quantum Materials Database"}, "ground_state": {"method": "r²SCAN", "program": "our DFT code", "energy_above_hull_meV_per_atom": 0, "magnetic_order": "none"}, "run_times": {"this_property": ["Our DFT code, r²SCAN single point with Bader charges (12 atoms, 630 k-points): 60 s on 4 vCPUs (Intel Xeon)."]}}